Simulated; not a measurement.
{"formula": "NbRh4Ga3", "space_group": "Pmma", "property": "plasma frequency and Fermi velocity", "method": {"name": "r²SCAN", "program": "The DFT code and BoltzTraP2 26.3.1", "known_error": "In our tests on 28 metals, its plasma frequencies missed the measured ones by 13% in the median and were mostly too high, most of all in the magnets Fe and FeSn, at 1.7 and 2.6 times the measured."}, "notes": ["BoltzTraP2 interpolated the bands from 1034 irreducible k-points. The sums over the Fermi surface are at 300 K, without spin–orbit coupling. The plasma frequency is Drude's, unscreened. All electrons are taken to have one mean free path λ, which isn't calculated. Correlations that make electrons heavier are left out."], "values": {"plasma_frequency_eV": 3.05, "rms_fermi_velocity_1e5_m_per_s": 3.01, "resistivity_times_mean_free_path_1e-16_ohm_m2": 18.2, "lowest_plasma_frequency_eV": 1.78, "highest_plasma_frequency_eV": 3.76, "resistivity_times_mean_free_path_along_best_axis_1e-16_ohm_m2": 12.5, "resistivity_times_mean_free_path_along_worst_axis_1e-16_ohm_m2": 39.7}, "structure": {"cell": {"a": 8.816, "b": 5.803, "c": 4.458}, "sites": [["Nb", "2a", 0, 0, 0], ["Rh", "4h", 0, 0.2543, 0.5], ["Rh", "4k", 0.25, 0.2574, 0.0625], ["Ga", "2b", 0, 0.5, 0], ["Ga", "2e", 0.25, 0, 0.5489], ["Ga", "2f", 0.25, 0.5, 0.5533]], "relaxed_in": "r²SCAN", "starting_structure": "a calculated one from the Alexandria database"}, "ground_state": {"method": "r²SCAN", "program": "dft", "energy_above_hull_meV_per_atom": 44, "magnetic_order": "none"}, "notes_on_the_results": {"notes": ["The plasma frequency is 3.76 eV along a, 3.25 along c and 1.78 along b, with a root mean square of 3.05. On their own k-mesh, these sums have 0.56 states per eV and atom at the Fermi level.", "The resistivity times λ is 12.5 × 10⁻¹⁶ Ω m² along a, 16.7 along c and 39.7 along b, with a harmonic mean of 18.2."]}, "run_times": {"this_property": ["r²SCAN single point with band energies, 8 runs (16 atoms, 210 k-points): from 11 s (bands at 69 k-points) to 54 s (bands at 320 k-points) on 16 vCPUs, summing to 5.1 min.", "BoltzTraP2, band interpolation and Boltzmann transport, 4 runs (16 atoms, 8 bands): from 3 s (69 irreducible k-points) to 7 s (1,034 irreducible k-points) on 4 vCPUs (AMD EPYC), summing to 17 s.", "Together these used 83 vCPU-minutes."]}}